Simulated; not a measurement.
{"formula": "In3GaO6", "space_group": "R-3", "property": "barrier to an ion's migration", "of": {"ion": "O", "charge": -2, "mechanism": "vacancy", "path": "the easiest"}, "method": {"name": "HSE06 in a supercell, on paths from nudged elastic bands in the learned potential PET-MAD", "program": "The DFT code, with UPET 0.3.1 and ASE 3.30 for the paths", "known_error": "In our tests on 21 barriers of charged defects in insulators, nearly all of them vacancies, HSE06 missed the measured one by 0.16 eV on average and was too low in 17, where r²SCAN missed by 0.13 eV."}, "notes": ["The barrier is the least energy, above the lowest form of one isolated vacancy, at which the hops that were found join into an endless path. The energy to make the vacancy, its binding to other defects, and zero-point motion are left out.", "The supercell has 60 atoms and repeats every 8.9 Å, with the crystal's lattice held. The vacancy is made by removing O²⁻, against a uniform background charge, so no polaron goes with it. The lattice is r²SCAN's, and HSE06's own could give another barrier. The potential has no notion of charge, so its own energies may be those of another charge.", "The potential's own figures come from structures that the learned potential PET-MAD relaxed and DFT didn't. The potential was trained on r²SCAN, and has no notion of charge.", "HSE06 samples the supercell's whole zone with one special k-point.", "The limiting hop is that of DFT's path, and needn't be the one that sets the potential's own barrier.", "An element's sites are numbered in the order in which the structure lists them.", "The search follows a limited number of forms and hops, and can miss a lower path.", "Fixed settings of the search for hops, unless a run says otherwise: BFGS relaxes the defect's forms to 0.015 eV/Å or for 150 steps, whichever comes first. Each hop is first relaxed halfway along, in up to 5 of the roomiest ways past the atoms in between. Only hops that may bear on a barrier, and a few more, get a band, by one of those ways. Another way gets one only if its middle lies below that band's top, so a lower way can be missed. A band starts with 5 to 9 images between its ends, and has springs of 1 eV/Å² and the improved tangent. FIRE moves it to 0.3 eV/Å or for 25 steps, and then, with its top image climbing and looser limits for the others, to 0.04 eV/Å or for 80 steps. A band that passes a resting place is split there. A top image that hasn't settled is then moved on its own, by BFGS. A hop is given up if its ends relax to other places, if over 0.12 eV/Å is left on its top image, or if an atom jumps over 2.2 Å between images. In a larger cell BFGS relaxes each form and saddle to 0.01 eV/Å or for 110 steps, with a saddle kept from moving along its band. Any band still running 120 minutes into the search is stopped, and so is any relaxation at 180 minutes.", "Fixed settings of DFT's correction of a hop: it takes up to 10 quasi-Newton steps, which start from the potential's force constants and move no atom over 0.2 Å. They end once the next is predicted to change the energy by under 0.02 eV, or 0.06 after the last that is allowed, and that change is added. A saddle whose first forces reach 0.15 eV/Å (rms) is also tested by a step off it, if any step is left. HSE06 takes its own such steps after the semilocal functional's, from that one's geometry and force constants wherever it has settled the cell.", "The remaining notes are on the crystal's structure and ground state.", "The gap of an oxide of Zn, Cd, In or tetravalent Sn in r²SCAN is often half the real one."], "caution": "Some of these results are doubtful; see the notes after them.", "values": {"barrier_eV": 0.82, "hops_calculated_in_DFT": [{"between": "O1 and O1", "length_Å": 2.98, "direction": "in the ab plane", "saddle_above_the_lowest_form_eV": 0.69}, {"between": "O1 and O1", "length_Å": 2.85, "saddle_above_the_lowest_form_eV": 0.82}, {"between": "O1 and O2", "length_Å": 2.84, "saddle_above_the_lowest_form_eV": 0.82}, {"between": "O2 and O2", "length_Å": 2.92, "saddle_above_the_lowest_form_eV": 0.96}], "energy_above_the_lowest_form_eV": {"O1": 0.0, "O2": 0.2}, "neighbours_of_the_moving_ion": {"at_the_limiting_saddle": "2 In at 1.95 Å and 5 O at 2.79 to 3.18 Å", "nearest_other_atom_there": "Ga at 3.18 Å", "nearest_In_there_had_they_not_moved": "1.66 Å", "nearest_In_when_it_is_on_its_lattice_site": "3 at 2.13 to 2.25 Å"}, "by_the_learned_potential_alone": {"barrier_without_size_correction_eV": 0.92, "energies_along_the_limiting_hop_without_size_correction_eV": [0.0, 0.25, 0.77, 1.03, 0.72, 0.23, 0.01], "limiting_hop_bows_by_Å": 0.4}}, "structure": {"cell": {"a": 8.94, "c": 10.578}, "sites": [["In", "18f", 0.0426, 0.2667, 0.2067], ["Ga", "3a", 0, 0, 0], ["Ga", "3b", 0, 0, 0.5], ["O", "18f", 0.0241, 0.2036, 0.4026], ["O", "18f", 0.0268, 0.185, 0.883]], "relaxed_in": "r²SCAN", "starting_structure": "a calculated one from the Alexandria database"}, "ground_state": {"method": "r²SCAN", "program": "dft", "energy_above_hull_meV_per_atom": 20, "magnetic_order": "none"}, "notes_on_the_results": {"notes": ["In the semilocal functional, the barrier in all three directions came out 0.08 eV below that of the easiest path, which can't be so. The two calculations differ in their size corrections or in the hops that they took to DFT, and both are that unsure. HSE06's barrier rests on the same search, and may be as unsure.", "As the potential relaxes it in this supercell, without DFT, the vacancy is lowest at O1. It is 0.19 eV higher at O2.", "The path that was followed crosses the crystal in the ab plane. With other hops, which only the potential followed here and puts no higher than the limiting one, a path crosses the crystal in all three directions.", "The barrier isn't corrected for the strain between the defect and its periodic copies, which is often worth 0.1 eV. The potential's correction, from a cell of 180 atoms (13.8 Å), wasn't applied, since its energies shift there against each other by up to 0.17 eV, which for an anion's vacancy may come from a change of its charge in the potential, and not from strain. By a sum over point charges, the charge's interaction with its copies makes the barrier too high by about 0.6 eV divided by the static permittivity, which wasn't calculated.", "For comparison, r²SCAN by the DFT code puts the limiting saddle 0.91 eV above the same form of the vacancy, in the same supercell, where HSE06 has 0.82. r²SCAN's forces were already small for the vacancy and the saddle, which it left as the potential had relaxed them.", "On the vacancy as the potential had relaxed it, HSE06 found forces of 0.14 eV/Å (rms), and took 1 step, which moved atoms by up to 0.05 Å. On the saddle as the potential had relaxed it, HSE06 found forces of 0.13 eV/Å (rms), and took 1 step, which moved atoms by up to 0.13 Å.", "Of 15 candidate hops, the potential has a finished band for 9. With no correction for the cell's size, it has the limiting hop's top at 1.03 eV. The lowest hops that this calculation left to the potential are one from O1 to O1, of 2.69 Å, with its top at 0.85 eV; one from O2 to O2, of 2.68 Å in the ab plane, at 1.14 eV; one from O1 to O2, of 3.09 Å along ⟨2 −1 2⟩, at 1.37 eV. Those with no finished band include one from O1 to O2, of 3.46 Å, whose roughly relaxed middle lies at 1.95 eV.", "HSE06's barrier was sought only for the easiest path. In the semilocal functional, the easiest path takes 0.89 eV, and joining hops into one network in all three directions takes 0.81 eV with a size correction, by a calculation that rests partly on structures which only the potential relaxed.", "In the supercell the potential has 0.92 eV for the saddle that limits its own easiest path, and on the same structures, with no atom moved, a second potential, PET-OMat, has 0.62 eV."]}, "run_times": {"this_property": ["HSE06 single point, 12 runs: from 23 s (20 atoms, 3×3×3 k-mesh) to 32 s (59 atoms, 1 k-point, charged cell) on 16 vCPUs (AMD EPYC), summing to 5.4 min.", "r²SCAN single point, 8 runs: from 7 s (20 atoms, 3×3×3 k-mesh) to 16 s (59 atoms, 1 k-point, charged cell) on 4 vCPUs (AMD EPYC), summing to 1.8 min.", "The learned potential PET-MAD, relaxations and nudged elastic bands for a vacancy's hops, then single points of the smaller cell in PET-OMat (59 atoms, at least 9 paths, minima and saddles relaxed again with 179 atoms): 3.4 min on 16 vCPUs (AMD EPYC).", "The learned potential PET-MAD, finite-difference Hessian to precondition DFT's steps, 6 runs (59 atoms): 33 to 42 s each on 4 vCPUs (AMD EPYC), summing to 3.8 min.", "Together these used 2.7 vCPU-hours."]}}